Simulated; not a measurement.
{"formula": "ScV2O6", "space_group": "Cm", "property": "electronic permittivity and Born charges", "method": {"name": "HSE06 perturbation theory, with the ions held, on the structure from r²SCAN+U (U = 1 eV on V), in its magnetic order and averaged over that order's domains", "program": "dft", "known_error": "In our tests of HSE06 on 15 magnetic insulators, beside four in which it gave no value or didn't finish, the electronic permittivity was typically 6% from the measured one, and no crystal's mean error was much over 10%, except in two compounds of Eu, whose values were 20 and 51% too high."}, "notes": ["The indices and the reflectance, at normal incidence, hold well below the gap and above the vibrations, and the polarisability is by Clausius and Mossotti's relation. A single permittivity is a mean over directions, and the single index and the reflectance follow from the mean electronic permittivity. The principal indices are listed lowest first, and the birefringence is their spread.", "Tensors have x along a and y in the plane of a and b, and a Born tensor is that of the atom at its site's listed position, with a row for each direction of the field. An element's sites are numbered in the structure's order.", "The structure's stability wasn't tested in HSE06.", "The remaining notes are on the crystal's structure and ground state.", "r²SCAN+U can choose the wrong magnetic order, or give one to a crystal that really has none.", "A U can give moments to a compound with one d electron that really has none, as it does the metal SrVO₃, and VO₂, whose ions really pair."], "caution": "Some of these results are doubtful; see the notes after them.", "values": {"electronic_permittivity": 5.07, "refractive_index": 2.25, "principal_refractive_indices": [2.092, 2.301, 2.351], "birefringence": 0.258, "reflectance_below_the_gap": 0.148, "electronic_polarisability_Å3_per_formula_unit": 13.9, "electronic_permittivity_tensor": [[5.29, 0, 0.09], [0, 5.53, 0], [0.09, 0, 4.38]], "born_charges_e": [{"site": "Sc", "mean": 4.35, "tensor": [[4.19, 0, -1.29], [0, 4.3, 0], [0.16, 0, 4.55]]}, {"site": "V1", "mean": 5.85, "tensor": [[5.52, 0, 0.59], [0, 7.88, 0], [0.09, 0, 4.13]]}, {"site": "V2", "mean": 4.7, "tensor": [[6.01, 0, 0.68], [0, 4.57, 0], [-0.12, 0, 3.54]]}, {"site": "O1", "mean": -2.51, "tensor": [[-1.91, 0, 0.42], [0, -4.08, 0], [0.56, 0, -1.54]]}, {"site": "O2", "mean": -2.05, "tensor": [[-1.84, 0, -1.27], [0, -1.53, 0], [-1.43, 0, -2.77]]}, {"site": "O3", "mean": -2.5, "tensor": [[-2.02, 0, -1.04], [0, -2.92, 0], [-0.97, 0, -2.55]]}, {"site": "O4", "mean": -3.07, "tensor": [[-1.73, 0, 0.48], [0, -6.3, 0], [0.59, 0, -1.17]]}, {"site": "O5", "mean": -2.5, "tensor": [[-4.4, 0, 0.86], [0, -1.0, 0], [0.7, 0, -2.11]]}, {"site": "O6", "mean": -2.27, "tensor": [[-3.82, 0, 0.56], [0, -0.91, 0], [0.41, 0, -2.08]]}]}, "structure": {"cell": {"a": 9.473, "b": 3.617, "c": 6.552, "beta": 115.88}, "sites": [["Sc", "2a", 0, 0, 0], ["V", "2a", 0.1463, 0, 0.6026], ["V", "2a", 0.7835, 0, 0.3406], ["O", "2a", 0.2289, 0, 0.3635], ["O", "2a", 0.304, 0, 0.8501], ["O", "2a", 0.6087, 0, 0.0609], ["O", "2a", 0.6545, 0, 0.5391], ["O", "2a", 0.9271, 0, 0.2522], ["O", "2a", 0.9847, 0, 0.6646]], "relaxed_in": "r²SCAN+U (U = 1 eV on V)", "starting_structure": "a calculated one from the Alexandria database"}, "ground_state": {"method": "r²SCAN+U", "program": "dft", "energy_above_hull_meV_per_atom": 54, "magnetic_order": "antiferromagnetic"}, "notes_on_the_results": {"notes": ["Where the gap without exact exchange is narrow or closed, as it is here, HSE06's electronic permittivity can be far off."]}, "run_times": {"this_property": ["HSE06 single point (18 atoms, 48 k-points, spin-polarised): 15 min on 16 vCPUs (Intel Xeon).", "HSE06 DFPT permittivity and Born charges with their ground state (18 atoms, 48 k-points, further k-points of its own for the field's response, spin-polarised): 4.2 min on 32 vCPUs (AMD EPYC).", "Together these used 6.2 vCPU-hours."]}}